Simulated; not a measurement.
{"material": "amorphous Zr₀.₆Mg₀.₄O₁.₃₇N₀.₁₅ on InGaAs₂", "family": "amorphous insulators on silicon, germanium and other cubic channels", "design": {"channel": "InGaAs2", "host": "Zr", "guest": "Mg", "share": 0.4, "nitrogen": 0.1}, "what": "one periodic stack of amorphous Zr₀.₆Mg₀.₄O₁.₃₇N₀.₁₅ and InGaAs₂(001), with two interfaces", "formula": "Ga24In24Mg24Zr36As40N10O93", "method": "A stack is periodic, with two abrupt interfaces on InGaAs₂(001), and has no native oxide, interlayer, hydrogen or fixed charge. Both of the channel's faces end in Ga and In. The insulator has just enough extra anions to take the electrons of the faces' cut bonds. The channel is an unstrained, ordered cell of eight atoms, and not a random alloy. The insulator was melted and quenched between the faces by the learned potential PET-MAD, with every mass set to 25 u, under restraints that keep the channel whole, its back bonds free of anions, the anions apart and the film unpolarised. Then r²SCAN relaxed it for up to about eight steps at one k-point, with the channel's inner planes held, and lined up the two sides by the potentials at their atoms. The insulator's edges are medians over 6 cells of the glass alone, which PET-MAD quenched and r²SCAN relaxed. They are from PBE0 with 1/ε∞ of exact exchange, in one snapshot of PET-MAD's zero-point and 300 K vibrations. The channel's edges are HSE06's at r²SCAN's lattice, with the valence edge raised as spin–orbit coupling raises r²SCAN's. The code is our DFT code, but for the channel's lattice and spin–orbit shift and the glass's ε∞, which are VASP's.", "check_against_measurements": {"summary": "This method failed its check, against internal photoemission from one group on 12 channels and photoemission from seven groups on silicon. Between channels, a change in the insulator's conduction edge over the channel's valence edge was 0.68 eV off (root mean square), where 0.5 was allowed and predicting no change gives 0.70. A change of insulator was 0.69 eV off for electrons, against 0.64, and 0.87 for holes, against 0.92. Without silica, both were about twice as far off as predicting no change. Against internal photoemission, the conduction edges of insulators other than silica lay 0.5 eV too low on silicon, on average, and 0.5 eV too high on germanium. Barriers for holes were 0.7 eV too high on average, and Al₂O₃'s and HfO₂'s on silicon 0.9 to 2.3 eV too high. Nine of the alloy channels weren't compared, SiGe among them. The channel's gap, which the barrier for electrons subtracts, is unchecked, as are the density, the permittivity and the bonds.", "properties": {}}, "caveats": ["The potential feels no long-range field, and it sets where the ions near the interface end up, and so the interface's dipole. Melting eight pairs again in r²SCAN moved their mean barriers by up to 0.7 eV, and the standard errors leave that out.", "A stack has a gap if r²SCAN gives it over 0.3 eV at its one k-point. The others are averaged in, and the mean is unsound if they are the majority.", "By our own rule, a cell is partly crystallised if its cations' strongest Bragg peak is over half a perfect crystal's. Glassy ones have 0.15 to 0.4 of it, and some lie between.", "The hybrid's gaps of these glasses can miss those of real films by about 2 eV either way. Silica's is 9.9 eV against a measured 8.9 (Afanas'ev and Stesmans, 2000)."], "this_stack": {"electron_barrier_ev": 2.392, "hole_barrier_ev": 2.221, "r2scan_gap_at_one_k_point_ev": 1.363}, "mean_of_all_stacks": {"electron_barrier_ev": 2.414, "hole_barrier_ev": 2.2, "percent_with_a_gap": 100.0}, "partly_crystallised": false, "strongest_bragg_peak_of_the_cations": 0.174, "mean_atom_of_the_channel_faces": {"bonds_to_insulator_anions": 2.062, "bonds_to_insulator_cations": 0.312, "bonds_along_the_face": 0.0, "share_with_under_four_bonds": 0.062}, "largest_force_left_ev_angstrom": 0.07, "quench_ps": 13.8, "structure_from_learned_potential": {"lattice_angstrom": [[11.782, 0.0, 0.0], [0.0, 11.782, 0.0], [0.0, 0.0, 32.739]], "sites_fractional": [["Ga", 0.9614, 0.9805, 0.4417], ["In", 0.2844, 0.2805, 0.4483], ["Ga", 0.0284, 0.5163, 0.4472], ["In", 0.2155, 0.7311, 0.4564], ["Ga", 0.517, 0.9894, 0.4405], ["In", 0.7356, 0.2237, 0.4645], ["Ga", 0.4936, 0.5104, 0.4528], ["In", 0.7235, 0.6881, 0.4537], ["As", 0.1283, 0.3795, 0.4027], ["As", 0.3894, 0.1256, 0.4044], ["As", 0.111, 0.8739, 0.4063], ["As", 0.3765, 0.635, 0.4075], ["As", 0.6182, 0.3716, 0.4122], ["As", 0.8767, 0.1379, 0.4059], ["As", 0.6285, 0.8517, 0.4045], ["As", 0.8856, 0.6176, 0.4041], ["Ga", 0.0029, 0.2537, 0.3601], ["In", 0.2492, 0.0016, 0.3605], ["Ga", 0.9966, 0.749, 0.3595], ["In", 0.2573, 0.5075, 0.3586], ["Ga", 0.5058, 0.2545, 0.3614], ["In", 0.7505, 0.9995, 0.3604], ["Ga", 0.4972, 0.7472, 0.3598], ["In", 0.7444, 0.4916, 0.3611], ["As", 0.1151, 0.125, 0.3149], ["As", 0.385, 0.375, 0.3149], ["As", 0.1151, 0.625, 0.3149], ["As", 0.385, 0.875, 0.3149], ["As", 0.6151, 0.125, 0.3149], ["As", 0.885, 0.375, 0.3149], ["As", 0.6151, 0.625, 0.3149], ["As", 0.885, 0.875, 0.3149], ["Ga", 0.0, 0.0, 0.2699], ["In", 0.25, 0.25, 0.2699], ["Ga", 0.0, 0.5, 0.2699], ["In", 0.25, 0.75, 0.2699], ["Ga", 0.5, 0.0, 0.2699], ["In", 0.75, 0.25, 0.2699], ["Ga", 0.5, 0.5, 0.2699], ["In", 0.75, 0.75, 0.2699], ["As", 0.1151, 0.375, 0.2249], ["As", 0.385, 0.125, 0.2249], ["As", 0.1151, 0.875, 0.2249], ["As", 0.385, 0.625, 0.2249], ["As", 0.6151, 0.375, 0.2249], ["As", 0.885, 0.125, 0.2249], ["As", 0.6151, 0.875, 0.2249], ["As", 0.885, 0.625, 0.2249], ["Ga", 0.0, 0.25, 0.1799], ["In", 0.25, 0.0, 0.1799], ["Ga", 0.0, 0.75, 0.1799], ["In", 0.25, 0.5, 0.1799], ["Ga", 0.5, 0.25, 0.1799], ["In", 0.75, 0.0, 0.1799], ["Ga", 0.5, 0.75, 0.1799], ["In", 0.75, 0.5, 0.1799], ["As", 0.1151, 0.125, 0.135], ["As", 0.385, 0.375, 0.135], ["As", 0.1151, 0.625, 0.135], ["As", 0.385, 0.875, 0.135], ["As", 0.6151, 0.125, 0.135], ["As", 0.885, 0.375, 0.135], ["As", 0.6151, 0.625, 0.135], ["As", 0.885, 0.875, 0.135], ["Ga", 0.9998, 0.0028, 0.0898], ["In", 0.2451, 0.255, 0.0877], ["Ga", 0.9972, 0.5132, 0.0854], ["In", 0.2471, 0.749, 0.0875], ["Ga", 0.4993, 0.0044, 0.0895], ["In", 0.7447, 0.2596, 0.0904], ["Ga", 0.4924, 0.5102, 0.0908], ["In", 0.75, 0.7565, 0.086], ["As", 0.1223, 0.3951, 0.0404], ["As", 0.3936, 0.1371, 0.0435], ["As", 0.1181, 0.8866, 0.0418], ["As", 0.3801, 0.623, 0.0409], ["As", 0.6213, 0.405, 0.0478], ["As", 0.8866, 0.1359, 0.0472], ["As", 0.6146, 0.8892, 0.0406], ["As", 0.8821, 0.6459, 0.0326], ["Ga", 0.9821, 0.2816, 0.0044], ["In", 0.2958, 0.9727, 0.0029], ["Ga", 0.0034, 0.7872, 0.989], ["In", 0.2892, 0.4646, 0.9874], ["Ga", 0.5103, 0.2829, 0.0033], ["In", 0.7197, 0.062, 0.0018], ["Ga", 0.4928, 0.7563, 0.9967], ["In", 0.7091, 0.5494, 0.9911], ["O", 0.4344, 0.3914, 0.8744], ["Zr", 0.7287, 0.5092, 0.6614], ["Zr", 0.463, 0.058, 0.8255], ["Mg", 0.2187, 0.0734, 0.7949], ["Zr", 0.7542, 0.22, 0.7037], ["O", 0.8655, 0.3496, 0.9765], ["O", 0.8201, 0.6748, 0.5102], ["O", 0.8674, 0.3146, 0.8859], ["O", 0.5091, 0.8073, 0.7339], ["Mg", 0.894, 0.2774, 0.612], ["O", 0.2239, 0.4863, 0.561], ["O", 0.6297, 0.2492, 0.8916], ["Zr", 0.89, 0.0458, 0.5402], ["Zr", 0.5375, 0.0859, 0.5229], ["O", 0.5896, 0.6058, 0.4838], ["O", 0.0091, 0.6082, 0.8789], ["Zr", 0.256, 0.7461, 0.6482], ["O", 0.1579, 0.3142, 0.7289], ["O", 0.88, 0.188, 0.5077], ["Zr", 0.6158, 0.7595, 0.9061], ["O", 0.3842, 0.4168, 0.4798], ["O", 0.2581, 0.7889, 0.8894], ["Mg", 0.073, 0.8475, 0.7057], ["O", 0.1015, 0.7036, 0.9581], ["Zr", 0.5928, 0.7969, 0.6157], ["Mg", 0.3774, 0.7195, 0.8522], ["O", 0.9287, 0.473, 0.7279], ["Zr", 0.4915, 0.5014, 0.925], ["Zr", 0.4169, 0.9975, 0.6072], ["O", 0.1825, 0.2644, 0.4994], ["Zr", 0.96, 0.2121, 0.8391], ["Zr", 0.362, 0.8759, 0.7508], ["O", 0.0423, 0.2623, 0.6395], ["O", 0.2678, 0.2513, 0.8953], ["O", 0.3373, 0.6002, 0.6454], ["O", 0.4102, 0.5199, 0.7285], ["Mg", 0.2316, 0.1403, 0.5367], ["O", 0.8899, 0.8251, 0.8302], ["Zr", 0.923, 0.5105, 0.534], ["Zr", 0.254, 0.417, 0.8705], ["O", 0.3287, 0.5628, 0.9312], ["Zr", 0.9173, 0.7503, 0.6247], ["O", 0.112, 0.4658, 0.6662], ["O", 0.522, 0.1414, 0.5871], ["Mg", 0.9946, 0.4403, 0.886], ["Zr", 0.7648, 0.9398, 0.8266], ["O", 0.6313, 0.2053, 0.9777], ["N", 0.0778, 0.7233, 0.6585], ["Zr", 0.6901, 0.0993, 0.6082], ["O", 0.7358, 0.2654, 0.5922], ["Zr", 0.161, 0.6462, 0.9078], ["Zr", 0.1522, 0.1531, 0.9215], ["Zr", 0.7507, 0.2909, 0.9375], ["O", 0.3006, 0.3651, 0.6444], ["O", 0.5791, 0.6644, 0.6573], ["O", 0.5456, 0.4257, 0.6598], ["Mg", 0.0577, 0.1325, 0.7353], ["O", 0.302, 0.4083, 0.8021], ["Zr", 0.1386, 0.9287, 0.5728], ["O", 0.668, 0.5169, 0.6025], ["O", 0.2491, 0.8537, 0.7023], ["O", 0.6041, 0.9656, 0.6381], ["O", 0.0925, 0.3489, 0.8441], ["Zr", 0.4483, 0.2646, 0.6432], ["O", 0.6443, 0.4145, 0.818], ["Zr", 0.0343, 0.6016, 0.703], ["N", 0.585, 0.6648, 0.9595], ["Zr", 0.7969, 0.4528, 0.767], ["O", 0.5601, 0.1994, 0.8124], ["Zr", 0.3445, 0.3553, 0.5389], ["O", 0.2921, 0.0031, 0.5644], ["Zr", 0.704, 0.2537, 0.8381], ["Mg", 0.5468, 0.055, 0.6867], ["Mg", 0.0208, 0.28, 0.5128], ["O", 0.3199, 0.7033, 0.5099], ["O", 0.9892, 0.7344, 0.7377], ["O", 0.6712, 0.5323, 0.7209], ["O", 0.1267, 0.8264, 0.5199], ["O", 0.0195, 0.0965, 0.8864], ["O", 0.8542, 0.3184, 0.8042], ["O", 0.8053, 0.1095, 0.9436], ["O", 0.3941, 0.1895, 0.5181], ["O", 0.7371, 0.9029, 0.8905], ["O", 0.6792, 0.3211, 0.7413], ["Mg", 0.9772, 0.0207, 0.6473], ["N", 0.8192, 0.1003, 0.8395], ["Mg", 0.5411, 0.6475, 0.7232], ["O", 0.6224, 0.2585, 0.5141], ["O", 0.4121, 0.2995, 0.7089], ["O", 0.5001, 0.6102, 0.7927], ["N", 0.3859, 0.1038, 0.6572], ["O", 0.3182, 0.7449, 0.7877], ["O", 0.4621, 0.9447, 0.4909], ["Mg", 0.3657, 0.1607, 0.737], ["O", 0.0754, 0.2183, 0.9658], ["O", 0.2357, 0.0196, 0.9408], ["O", 0.7598, 0.474, 0.535], ["Mg", 0.1702, 0.3092, 0.7898], ["N", 0.4719, 0.3959, 0.5788], ["O", 0.1354, 0.9702, 0.6334], ["O", 0.2706, 0.5838, 0.8474], ["O", 0.9348, 0.8872, 0.9511], ["N", 0.0783, 0.6269, 0.4868], ["O", 0.9962, 0.6474, 0.5663], ["O", 0.6607, 0.4433, 0.9391], ["O", 0.0773, 0.1601, 0.7956], ["N", 0.4263, 0.3588, 0.9621], ["O", 0.6213, 0.0847, 0.4667], ["Zr", 0.4856, 0.5437, 0.6182], ["O", 0.2422, 0.2618, 0.5782], ["Mg", 0.8789, 0.6764, 0.855], ["O", 0.8702, 0.0981, 0.6087], ["O", 0.7258, 0.668, 0.8757], ["Zr", 0.3226, 0.5765, 0.7815], ["Mg", 0.8665, 0.7474, 0.7761], ["Zr", 0.9601, 0.7818, 0.5177], ["Mg", 0.4495, 0.8009, 0.5279], ["Zr", 0.1876, 0.6479, 0.5429], ["O", 0.3314, 0.9593, 0.8064], ["O", 0.5226, 0.6795, 0.5738], ["Zr", 0.3575, 0.9146, 0.9121], ["O", 0.7111, 0.0475, 0.55], ["O", 0.3433, 0.1856, 0.7988], ["O", 0.8683, 0.611, 0.6583], ["O", 0.5219, 0.9109, 0.5659], ["O", 0.1914, 0.5646, 0.7352], ["Zr", 0.632, 0.5788, 0.8292], ["O", 0.2232, 0.0701, 0.7347], ["O", 0.9578, 0.8764, 0.5725], ["O", 0.4844, 0.8387, 0.8776], ["O", 0.0017, 0.9964, 0.7077], ["Zr", 0.8782, 0.9949, 0.9114], ["Mg", 0.0031, 0.3433, 0.6941], ["O", 0.2159, 0.7651, 0.5883], ["O", 0.7459, 0.7498, 0.5947], ["O", 0.6156, 0.196, 0.66], ["O", 0.9176, 0.2124, 0.7165], ["O", 0.8122, 0.3573, 0.6622], ["Mg", 0.6863, 0.6306, 0.5518], ["O", 0.9582, 0.418, 0.4847], ["O", 0.1433, 0.4647, 0.9136], ["Mg", 0.8404, 0.9475, 0.7136], ["O", 0.7068, 0.0522, 0.7131], ["Mg", 0.2386, 0.0205, 0.6783], ["O", 0.4015, 0.8441, 0.6342], ["Mg", 0.4429, 0.2403, 0.9085], ["Zr", 0.145, 0.3686, 0.6111], ["Zr", 0.6437, 0.3665, 0.5602], ["O", 0.773, 0.8805, 0.763], ["Mg", 0.6157, 0.9326, 0.7518], ["O", 0.9895, 0.3776, 0.5685], ["Mg", 0.4433, 0.3214, 0.8167], ["O", 0.069, 0.074, 0.5462], ["O", 0.4276, 0.0733, 0.8848], ["Zr", 0.2671, 0.4258, 0.7018], ["N", 0.4092, 0.8669, 0.9672], ["O", 0.5975, 0.9573, 0.8111], ["Mg", 0.5406, 0.4071, 0.7203], ["N", 0.7901, 0.6006, 0.7987], ["N", 0.9029, 0.9305, 0.4904], ["O", 0.8731, 0.881, 0.6573], ["O", 0.5171, 0.6221, 0.8777], ["O", 0.4699, 0.0258, 0.7403]]}, "structure_after_r2scan": {"lattice_angstrom": [[11.782, 0.0, 0.0], [0.0, 11.782, 0.0], [0.0, 0.0, 32.739]], "sites_fractional": [["Ga", 0.9567, 0.9681, 0.4428], ["In", 0.2817, 0.2696, 0.4502], ["Ga", 0.0215, 0.5022, 0.4483], ["In", 0.2069, 0.7213, 0.4584], ["Ga", 0.5175, 0.9785, 0.4399], ["In", 0.7349, 0.2141, 0.4649], ["Ga", 0.4839, 0.5098, 0.4577], ["In", 0.7189, 0.6843, 0.456], ["As", 0.1275, 0.3718, 0.4039], ["As", 0.39, 0.1198, 0.4053], ["As", 0.11, 0.8675, 0.4072], ["As", 0.3733, 0.6329, 0.4093], ["As", 0.6152, 0.3714, 0.4156], ["As", 0.8779, 0.1318, 0.4073], ["As", 0.629, 0.8432, 0.4037], ["As", 0.8827, 0.6139, 0.406], ["Ga", 0.002, 0.2501, 0.3603], ["In", 0.247, 0.999, 0.3611], ["Ga", 0.9944, 0.7456, 0.3601], ["In", 0.2545, 0.504, 0.3596], ["Ga", 0.5044, 0.2537, 0.3625], ["In", 0.7494, 0.9974, 0.3609], ["Ga", 0.4941, 0.7429, 0.3597], ["In", 0.7415, 0.489, 0.3622], ["As", 0.1151, 0.125, 0.3149], ["As", 0.385, 0.375, 0.3149], ["As", 0.1151, 0.625, 0.3149], ["As", 0.385, 0.875, 0.3149], ["As", 0.6151, 0.125, 0.3149], ["As", 0.885, 0.375, 0.3149], ["As", 0.6151, 0.625, 0.3149], ["As", 0.885, 0.875, 0.3149], ["Ga", 0.0, 0.0, 0.2699], ["In", 0.25, 0.25, 0.2699], ["Ga", 0.0, 0.5, 0.2699], ["In", 0.25, 0.75, 0.2699], ["Ga", 0.5, 0.0, 0.2699], ["In", 0.75, 0.25, 0.2699], ["Ga", 0.5, 0.5, 0.2699], ["In", 0.75, 0.75, 0.2699], ["As", 0.1151, 0.375, 0.2249], ["As", 0.385, 0.125, 0.2249], ["As", 0.1151, 0.875, 0.2249], ["As", 0.385, 0.625, 0.2249], ["As", 0.6151, 0.375, 0.2249], ["As", 0.885, 0.125, 0.2249], ["As", 0.6151, 0.875, 0.2249], ["As", 0.885, 0.625, 0.2249], ["Ga", 0.0, 0.25, 0.1799], ["In", 0.25, 0.0, 0.1799], ["Ga", 0.0, 0.75, 0.1799], ["In", 0.25, 0.5, 0.1799], ["Ga", 0.5, 0.25, 0.1799], ["In", 0.75, 0.0, 0.1799], ["Ga", 0.5, 0.75, 0.1799], ["In", 0.75, 0.5, 0.1799], ["As", 0.1151, 0.125, 0.135], ["As", 0.385, 0.375, 0.135], ["As", 0.1151, 0.625, 0.135], ["As", 0.385, 0.875, 0.135], ["As", 0.6151, 0.125, 0.135], ["As", 0.885, 0.375, 0.135], ["As", 0.6151, 0.625, 0.135], ["As", 0.885, 0.875, 0.135], ["Ga", 0.0019, 0.999, 0.0899], ["In", 0.2462, 0.2521, 0.0881], ["Ga", 0.9969, 0.5104, 0.0856], ["In", 0.2486, 0.7458, 0.0874], ["Ga", 0.5002, 0.0009, 0.0896], ["In", 0.7495, 0.2545, 0.0905], ["Ga", 0.4935, 0.5079, 0.0909], ["In", 0.7515, 0.7529, 0.086], ["As", 0.1197, 0.388, 0.0413], ["As", 0.3902, 0.1284, 0.0441], ["As", 0.1153, 0.8784, 0.042], ["As", 0.3763, 0.6127, 0.0414], ["As", 0.6212, 0.3964, 0.0495], ["As", 0.8869, 0.127, 0.0474], ["As", 0.6112, 0.8793, 0.0412], ["As", 0.8806, 0.6354, 0.0335], ["Ga", 0.9823, 0.2707, 0.0047], ["In", 0.2921, 0.9622, 0.0033], ["Ga", 0.0029, 0.7717, 0.9891], ["In", 0.2846, 0.4481, 0.9884], ["Ga", 0.5102, 0.2714, 0.006], ["In", 0.7192, 0.0478, 0.0037], ["Ga", 0.4891, 0.7428, 0.9971], ["In", 0.7058, 0.5356, 0.9925], ["O", 0.4358, 0.3717, 0.8784], ["Zr", 0.7232, 0.4743, 0.6638], ["Zr", 0.455, 0.0287, 0.826], ["Mg", 0.2096, 0.0257, 0.7952], ["Zr", 0.7481, 0.1827, 0.7047], ["O", 0.867, 0.3386, 0.9763], ["O", 0.816, 0.6505, 0.511], ["O", 0.86, 0.2876, 0.8873], ["O", 0.5048, 0.7704, 0.7365], ["Mg", 0.8875, 0.2447, 0.6124], ["O", 0.2201, 0.4617, 0.5631], ["O", 0.6261, 0.2253, 0.8951], ["Zr", 0.8849, 0.0194, 0.5398], ["Zr", 0.537, 0.0765, 0.5208], ["O", 0.5739, 0.6205, 0.4894], ["O", 0.0051, 0.5752, 0.8814], ["Zr", 0.2496, 0.7099, 0.6487], ["O", 0.161, 0.2721, 0.7326], ["O", 0.877, 0.1644, 0.5093], ["Zr", 0.6127, 0.7372, 0.9062], ["O", 0.3812, 0.4062, 0.4838], ["O", 0.2505, 0.7635, 0.8911], ["Mg", 0.0666, 0.8128, 0.706], ["O", 0.0976, 0.6819, 0.9593], ["Zr", 0.5866, 0.7562, 0.6174], ["Mg", 0.3693, 0.6949, 0.853], ["O", 0.9233, 0.4378, 0.7304], ["Zr", 0.4885, 0.4827, 0.9271], ["Zr", 0.4161, 0.9573, 0.6056], ["O", 0.1769, 0.2416, 0.4998], ["Zr", 0.9588, 0.1812, 0.8388], ["Zr", 0.3572, 0.8396, 0.7515], ["O", 0.0351, 0.2322, 0.64], ["O", 0.2753, 0.2284, 0.8997], ["O", 0.3301, 0.5636, 0.6495], ["O", 0.4034, 0.4782, 0.7317], ["Mg", 0.226, 0.1146, 0.537], ["O", 0.8856, 0.7921, 0.832], ["Zr", 0.9113, 0.4856, 0.5355], ["Zr", 0.2549, 0.388, 0.8727], ["O", 0.3258, 0.5465, 0.934], ["Zr", 0.9135, 0.7103, 0.6253], ["O", 0.106, 0.4285, 0.6698], ["O", 0.5182, 0.1017, 0.5859], ["Mg", 0.994, 0.4073, 0.8901], ["Zr", 0.7613, 0.9074, 0.8279], ["O", 0.6323, 0.1929, 0.9819], ["N", 0.0719, 0.685, 0.6598], ["Zr", 0.6849, 0.0628, 0.6083], ["O", 0.7298, 0.2303, 0.5934], ["Zr", 0.157, 0.6194, 0.9091], ["Zr", 0.1483, 0.1371, 0.9219], ["Zr", 0.7486, 0.2738, 0.9394], ["O", 0.2932, 0.3277, 0.6467], ["O", 0.5751, 0.6231, 0.6613], ["O", 0.5423, 0.3863, 0.6627], ["Mg", 0.0529, 0.0969, 0.7357], ["O", 0.3052, 0.3735, 0.8075], ["Zr", 0.1333, 0.9008, 0.5737], ["O", 0.6665, 0.4764, 0.6059], ["O", 0.2438, 0.8127, 0.7036], ["O", 0.5998, 0.9275, 0.638], ["O", 0.0943, 0.3055, 0.8495], ["Zr", 0.442, 0.2272, 0.6448], ["O", 0.6323, 0.3818, 0.8206], ["Zr", 0.0294, 0.5658, 0.7051], ["N", 0.5835, 0.6501, 0.9614], ["Zr", 0.7904, 0.4179, 0.768], ["O", 0.5522, 0.1709, 0.8176], ["Zr", 0.3393, 0.3321, 0.5412], ["O", 0.2865, 0.9762, 0.5655], ["Zr", 0.7019, 0.2205, 0.8415], ["Mg", 0.5409, 0.0163, 0.6869], ["Mg", 0.0156, 0.2599, 0.5128], ["O", 0.3187, 0.6786, 0.51], ["O", 0.987, 0.6991, 0.74], ["O", 0.6661, 0.4924, 0.7242], ["O", 0.1256, 0.8033, 0.5201], ["O", 0.0136, 0.0746, 0.8889], ["O", 0.8473, 0.2845, 0.8064], ["O", 0.8006, 0.0896, 0.9459], ["O", 0.3886, 0.1703, 0.5181], ["O", 0.7324, 0.876, 0.8923], ["O", 0.6739, 0.2802, 0.7439], ["Mg", 0.9682, 0.9798, 0.6481], ["N", 0.8149, 0.068, 0.8432], ["Mg", 0.5356, 0.6087, 0.7262], ["O", 0.6193, 0.2384, 0.515], ["O", 0.4077, 0.2588, 0.7098], ["O", 0.4966, 0.574, 0.7937], ["N", 0.3827, 0.0641, 0.6566], ["O", 0.3149, 0.7089, 0.789], ["O", 0.4699, 0.9296, 0.4914], ["Mg", 0.3554, 0.1226, 0.7376], ["O", 0.0791, 0.2057, 0.9673], ["O", 0.2293, 0.0021, 0.9416], ["O", 0.7472, 0.4493, 0.5351], ["Mg", 0.1875, 0.2582, 0.7935], ["N", 0.466, 0.3581, 0.5828], ["O", 0.1272, 0.9326, 0.6351], ["O", 0.2644, 0.5551, 0.8498], ["O", 0.9322, 0.8713, 0.9525], ["N", 0.0753, 0.6105, 0.4875], ["O", 0.9887, 0.6195, 0.5669], ["O", 0.6576, 0.4259, 0.9414], ["O", 0.0725, 0.1197, 0.7971], ["N", 0.4249, 0.3459, 0.9656], ["O", 0.6228, 0.0742, 0.4649], ["Zr", 0.4783, 0.5069, 0.6227], ["O", 0.2345, 0.2355, 0.5787], ["Mg", 0.875, 0.6428, 0.8567], ["O", 0.8628, 0.0633, 0.6107], ["O", 0.721, 0.6398, 0.8769], ["Zr", 0.3151, 0.5412, 0.7833], ["Mg", 0.863, 0.7129, 0.7777], ["Zr", 0.9576, 0.7559, 0.5175], ["Mg", 0.4606, 0.7682, 0.5201], ["Zr", 0.1871, 0.6217, 0.5424], ["O", 0.3277, 0.9194, 0.8086], ["O", 0.5179, 0.6297, 0.5794], ["Zr", 0.3496, 0.8916, 0.9129], ["O", 0.7064, 0.0182, 0.5492], ["O", 0.3282, 0.1459, 0.7994], ["O", 0.8647, 0.5747, 0.6608], ["O", 0.5167, 0.8534, 0.5683], ["O", 0.1851, 0.5257, 0.7389], ["Zr", 0.6279, 0.5487, 0.8305], ["O", 0.2171, 0.0244, 0.7351], ["O", 0.9531, 0.8474, 0.5725], ["O", 0.4766, 0.8137, 0.8803], ["O", 0.9919, 0.9604, 0.709], ["Zr", 0.8714, 0.9759, 0.912], ["Mg", 0.9909, 0.3092, 0.6946], ["O", 0.2072, 0.7339, 0.589], ["O", 0.7397, 0.7098, 0.5966], ["O", 0.6109, 0.157, 0.6606], ["O", 0.9113, 0.1778, 0.7189], ["O", 0.8073, 0.3217, 0.6648], ["Mg", 0.6758, 0.6027, 0.5512], ["O", 0.9532, 0.4, 0.4855], ["O", 0.1446, 0.4368, 0.9164], ["Mg", 0.8324, 0.908, 0.7143], ["O", 0.7004, 0.0146, 0.7145], ["Mg", 0.2382, 0.9794, 0.6776], ["O", 0.3929, 0.8108, 0.6373], ["Mg", 0.447, 0.2161, 0.9101], ["Zr", 0.1385, 0.339, 0.6128], ["Zr", 0.6391, 0.3385, 0.5642], ["O", 0.7669, 0.8444, 0.765], ["Mg", 0.6098, 0.8983, 0.7538], ["O", 0.98, 0.3531, 0.5697], ["Mg", 0.4616, 0.3115, 0.8209], ["O", 0.0639, 0.0459, 0.5477], ["O", 0.4224, 0.0466, 0.8854], ["Zr", 0.2616, 0.3864, 0.7042], ["N", 0.4028, 0.8531, 0.9691], ["O", 0.5935, 0.9279, 0.8132], ["Mg", 0.5352, 0.3666, 0.7221], ["N", 0.7861, 0.5651, 0.8009], ["N", 0.8995, 0.9054, 0.49], ["O", 0.8681, 0.8404, 0.6585], ["O", 0.5125, 0.5992, 0.8787], ["O", 0.4636, 0.9902, 0.742]]}, "definitions": "The barrier for holes is the channel's valence edge less the insulator's, and that for electrons is the insulator's conduction edge less the channel's. By our own rule, the glass's valence edge passes over one filled level for every 20 anions, which in oxides usually puts it 0.2 to 0.7 eV under the highest, and with nitrogen can put it further. Its conduction edge passes over up to as many empty levels that are spread over fewer than ten atoms.", "run_times": ["r²SCAN and HSE06 on the channel's crystal in our DFT code (8 atoms): 279 s on 16 vCPUs (AMD EPYC).", "melt, quench and vibrations of the glass with PET-MAD, 6 runs (109 atoms): 969 to 1,098 s each on 4 vCPUs (Intel Xeon).", "r²SCAN relaxation of the glass in our DFT code, 6 runs (109 atoms): 241 to 505 s each on 16 vCPUs (AMD EPYC, Intel Xeon).", "levels of the glass in our DFT code, once with HSE06 and twice with dielectric-dependent PBE0, 6 runs (109 atoms): 255 to 467 s each on 16 vCPUs (AMD EPYC, Intel Xeon).", "melt and quench of the insulator on the channel with PET-MAD, 10 runs (251 atoms): 549 to 1,297 s each on 16 vCPUs (AMD EPYC, Intel Xeon).", "r²SCAN relaxation of the stack in our DFT code, 10 runs (251 atoms): 328 to 954 s each on 16 vCPUs (AMD EPYC, Intel Xeon)."]}